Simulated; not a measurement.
{"formula": "Y2Rh4InGe3", "space_group": "P-4m2", "property": "relaxed structure and formation energy", "method": {"name": "r²SCAN", "program": "dft", "known_error": "On alloys and other crystals with few anions or none in our tests, it missed measured formation enthalpies by 0.05 eV per atom and volumes by 1.5% on average. Its competing phases and elements may have used any of our builds. Put on one zero, their energies agreed within 0.13 meV per atom in nine of ten, but about one magnetic run in fifty ended in another state."}, "notes": ["A learned potential took the relaxation's first steps, and DFT finished it. No distortion of lower symmetry was looked for, except any that an order of spins or orbitals brings, so the crystal may be unstable against one.", "The hull is built from a list of measured and predicted phases of these elements, in the same method. Most of those were relaxed by a learned potential and then loosely by DFT, which in a few left the potential's cell as it was.", "In our tests the cohesive energies of 22 transition metals missed by 0.4 eV per atom on average, and a compound carries its elements' errors in proportion.", "The states at the Fermi level are averaged over about 0.1 eV.", "A label such as Rh1 counts that element's sites, in the structure's order.", "The formation energy is relative to hcp Y (ferromagnetic in r²SCAN, unlike the real metal; the moments lower that metal by about 40 meV per Y atom), fcc Rh, tetragonal In and diamond Ge.", "Our list of phases has no other structure of this formula, so none was compared."], "structure": {"cell": {"a": 4.15, "c": 10.581}, "sites": [["Y", "2g", 0, 0.5, 0.243], ["Rh", "1a", 0, 0, 0], ["Rh", "1b", 0.5, 0.5, 0], ["Rh", "2g", 0, 0.5, 0.6496], ["In", "1c", 0.5, 0.5, 0.5], ["Ge", "1d", 0, 0, 0.5], ["Ge", "2g", 0, 0.5, 0.8749]], "relaxed_in": "r²SCAN", "before_relaxation": {"source": "a calculated one from the Alexandria database", "space_group": "P-4m2", "cell": {"a": 4.161, "c": 10.774}, "sites": [["Y", "2g", 0, 0.5, 0.2397], ["Rh", "1a", 0, 0, 0], ["Rh", "1b", 0.5, 0.5, 0], ["Rh", "2g", 0, 0.5, 0.6508], ["In", "1c", 0.5, 0.5, 0.5], ["Ge", "1d", 0, 0, 0.5], ["Ge", "2g", 0, 0.5, 0.8745]]}}, "values": {"formation_energy_eV_per_atom": -0.845, "energy_above_hull_meV_per_atom": 72, "cohesive_energy_eV_per_atom": 5.25, "band_gap_eV": 0.0, "states_at_fermi_level_per_eV_per_atom": 0.72, "unenhanced_sommerfeld_coefficient_mJ_per_K2_per_mol_of_atoms": 1.69, "density_g_per_cm3": 8.4, "volume_Å3_per_atom": 18.22, "magnetic_order": "none", "dimensions_of_bonding": 3, "is_polar": false, "nearest_neighbours_Å": {"Rh–Ge": 2.38, "Rh–In": 2.61, "Y–Rh": 3.15}, "neighbours": {"Y": "8 Rh (4 at 3.15 and 4 at 3.30 Å), 6 Ge (4 at 3.19 and 2 at 3.42 Å) and 2 In at 3.42 Å [1 more Ge at 3.89 Å]", "Rh1 and Rh2": "4 Ge at 2.46 Å, 4 Rh at 2.93 Å and 4 Y at 3.30 Å", "Rh3": "3 Ge (1 at 2.38 and 2 at 2.61 Å), 2 In at 2.61 Å and 4 Y at 3.15 Å", "In": "4 Rh at 2.61 Å, 4 Ge at 2.93 Å and 4 Y at 3.42 Å [distorted cuboctahedron]", "Ge1": "4 Rh at 2.61 Å, 4 In at 2.93 Å and 4 Y at 3.42 Å [distorted cuboctahedron]", "Ge2": "5 Rh (1 at 2.38 and 4 at 2.46 Å) and 4 Y at 3.19 Å"}, "shortest_distances_of_other_pairs_Å": {"Ge–Ge": 3.95}, "lowest_mixture_of_other_formulas": [{"formula": "Y4Rh7Ge6", "space_group": "Im-3m", "share_of_atoms": 0.85, "formation_energy_eV_per_atom": -1.001, "structure_is_by_analogy": true}, {"formula": "RhIn3", "space_group": "P4_2/mnm", "share_of_atoms": 0.089, "formation_energy_eV_per_atom": -0.392, "structure_is_from": "the Materials Project"}, {"formula": "Rh5In6", "space_group": "P-3m1", "share_of_atoms": 0.061, "formation_energy_eV_per_atom": -0.512, "structure_is_from": "our own calculations"}], "energy_above_that_mixture_meV_per_atom": 72}, "notes_on_the_results": {"notes": ["No lower state came from starting with parallel or opposed spins."]}, "run_times": {"relaxation_and_ground_state": ["The learned potential PET-MAD, first guess at the structure, which DFT may not use (10 atoms): 10 s on 4 vCPUs (AMD EPYC).", "r²SCAN single point, 9 runs (10 atoms): from 16 s (196 k-points, light settings) to 59 s (196 k-points, spin-polarised, light settings) on 4 vCPUs (Intel Xeon), summing to 5.0 min.", "r²SCAN single point, 3 runs (20 atoms, spin-polarised, light settings): from 27 s (98 k-points) to 47 s (108 k-points) on 16 vCPUs (Intel Xeon), summing to 1.7 min.", "r²SCAN relaxation (10 atoms, 200 k-points, 7 steps): 48 s on 4 vCPUs (Intel Xeon).", "r²SCAN relaxation (10 atoms, 486 k-points, 4 steps): 21 s on 16 vCPUs (Intel Xeon).", "r²SCAN single point with band energies (10 atoms, 256 k-points, bands at 126 k-points): 9 s on 16 vCPUs (AMD EPYC).", "Together these used 60 vCPU-minutes."]}}